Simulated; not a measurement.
{"material": "amorphous SiO₂/largely crystalline HfO₂ with an oxide layer of 50% Ba and 50% V", "family": "dipole layers between amorphous silica and largely crystalline hafnia", "design": {"dopant": "Ba", "codopant": "V", "share": 50}, "added_cations_1e14_per_cm2": {"Ba": 3.63, "V": 3.63}, "method": "Learned potentials made this structure. NEP89 quenched the two films, and PET-MAD relaxed them, and then, with every mass set to 25 u, melted the middle of the stack at 5000 K, held it at 3200 K for 4.5 ps, cooled it to 1400 K in 9 ps and then to 100 K, and relaxed it. r²SCAN at 500 eV (PAW, Γ point, dipole correction) then relaxed it for up to 12 steps, towards 0.12 eV/Å. Atoms tagged 0 stayed where the potentials put them, and those tagged 2 moved as one body. The undoped stacks' and crystalline oxides' values were calculated beforehand in the DFT code, with the same PAW files. A threshold shift is the vacuum step of a blank, which is the same stack with a layer of HfO₂, less this stack's.", "check_against_measurements": "This method missed its check: for six elements, differences between mean shifts were 0.32 V off, where 0.25 was allowed and predicting no change gives 0.44. That supports a large change's direction, and not its size. The other quantities are unchecked. No measured shift was compared for Ba. No measured shift was compared for V.", "limits": "There is no silicon channel, gate metal or fixed charge, and the layer was put at the interface by hand. The potentials have no explicit long-range electrostatics. PET-MAD's energies favour large dipoles more than r²SCAN's do, so it probably exaggerates differences between layers. The slab's free faces can set its gap. The melt's height is fixed by an assumed volume for each oxide, which the added thickness mostly repeats.", "note": "This is one small glass. Its step scatters from glass to glass by 0.6 to 1.2 V, depending on the layer, so only the mean of many is a prediction. A state's shares are as the DFT code divides it among the atoms, and another division would give other shares.", "zero_of_the_shifts": "The blank only adds HfO₂ to HfO₂, which should shift nothing, yet its vacuum step lies 0.26 ± 0.05 V from that of the stack with no layer, for an unknown cause. So the zero of these shifts is unsure by about that much, and those from the blank were mostly more negative than the measured ones.", "threshold_shift_of_all_cells_V": {"mean": -0.621, "standard_error": 0.083, "cells": 127, "mean_from_the_stack_with_no_layer": -0.362}, "r2SCAN": {"vacuum_step_hafnia_less_silica_eV": -2.327, "slab_gap_eV": 1.932, "highest_filled_state_shares": {"O": 0.94, "Si": 0.04, "Hf": 0.0, "Ba": 0.02, "V": 0.0}, "lowest_empty_state_shares": {"O": 0.25, "Si": 0.0, "Hf": 0.03, "Ba": 0.01, "V": 0.72}, "threshold_shift_V": 0.734, "largest_force_left_eV_per_angstrom": 0.069, "dopants": {"Ba": {"effective_coordination_number": 5.99, "oxygen_bond_angstrom": 2.737, "share_of_its_oxygens_on_Si": 0.38, "share_of_its_oxygens_on_Hf": 0.46}, "V": {"effective_coordination_number": 3.72, "oxygen_bond_angstrom": 1.731, "share_of_its_oxygens_on_Si": 0.18, "share_of_its_oxygens_on_Hf": 0.41}}, "Si_O_Si_bridges": 45, "oxygens_on_one_Si": 6, "O_O_bonds": 0}, "structure_from_the_learned_potentials": {"cell_angstrom": [10.5, 10.5, 30.0], "elements": "O O O Si O Si O Si O O O Si Si O Si O Si O O Si O O O Si Si O O O Si Si O Si O Si O Si O Si O Si O O Si O Si O O O O Si O O O O O O O O O O Si O Si O Si O O O O O Si O O O O O Hf O Hf Hf Hf Hf O O O O Hf O O Hf O O Hf O O Hf O O Hf O O O Hf O O O O Hf O Hf Hf O O O Hf O Hf O Hf O Hf O O Hf O O O O O O O O O O Hf Hf O Hf O Hf O O Hf O O Ba O Ba Ba Ba V O O O V O O V O O O O O O V O", "tags": "0001011001011100000101101101110001101010100110110100101011000011010100011111211122112121222222122211211121212212221112121112222121121121221221121111111111111111111111", "positions_angstrom": [[5.747, 2.725, 7.725], [1.735, 3.892, 5.756], [0.318, 4.396, 7.903], [6.308, 3.061, 9.201], [6.294, 5.914, 7.585], [3.89, 4.385, 10.8], [2.538, 4.256, 9.909], [0.259, 4.372, 6.276], [9.318, 0.576, 5.495], [6.78, 5.784, 12.584], [5.131, 6.697, 5.489], [10.137, 7.967, 11.768], [1.038, 4.828, 9.359], [0.18, 6.887, 15.677], [8.843, 1.992, 6.155], [10.344, 5.91, 5.872], [7.461, 5.685, 8.687], [9.013, 8.357, 6.135], [1.593, 8.544, 7.859], [6.039, 9.511, 11.209], [6.5, 4.325, 5.534], [5.582, 9.047, 9.734], [9.691, 9.483, 12.183], [5.953, 2.95, 6.136], [1.59, 7.882, 9.336], [5.904, 8.07, 11.981], [3.918, 0.04, 8.722], [8.347, 3.95, 11.869], [8.393, 5.507, 12.358], [4.168, 8.961, 9.029], [9.634, 3.344, 5.665], [9.035, 6.769, 6.337], [1.346, 0.962, 8.527], [0.13, 6.286, 14.164], [6.141, 2.639, 12.646], [6.416, 5.857, 5.956], [0.414, 8.232, 10.382], [2.049, 9.017, 6.376], [7.022, 2.053, 10.257], [10.226, 0.905, 8.558], [6.892, 6.4, 10.036], [4.352, 7.884, 7.828], [3.193, 3.701, 6.484], [1.503, 6.339, 9.028], [5.962, 6.572, 11.367], [0.735, 9.336, 5.519], [2.985, 8.4, 9.993], [4.496, 5.892, 11.151], [9.304, 1.963, 7.724], [7.469, 2.546, 11.778], [8.743, 6.346, 7.909], [9.842, 10.011, 7.831], [0.087, 4.541, 10.575], [4.4, 3.028, 5.571], [7.577, 9.889, 10.898], [3.531, 5.275, 6.965], [5.048, 3.678, 9.946], [1.319, 5.172, 14.264], [7.236, 1.981, 5.82], [2.794, 10.474, 6.484], [9.833, 9.723, 6.231], [7.792, 6.409, 5.381], [8.918, 0.131, 11.33], [8.587, 1.43, 12.26], [3.943, 6.858, 6.592], [9.809, 0.77, 10.123], [7.516, 4.09, 9.004], [8.983, 6.817, 11.564], [2.828, 7.73, 5.778], [3.059, 2.506, 7.607], [2.815, 0.906, 7.836], [5.253, 0.185, 11.969], [4.011, 10.365, 18.778], [3.863, 2.512, 18.931], [0.032, 2.422, 15.041], [3.641, 4.955, 19.714], [0.468, 5.56, 24.188], [6.026, 5.572, 20.293], [9.434, 3.923, 19.21], [0.364, 1.181, 20.556], [2.219, 8.224, 23.084], [7.467, 5.561, 24.188], [0.473, 8.116, 18.971], [9.213, 7.97, 21.063], [7.468, 6.813, 22.605], [5.42, 5.569, 17.671], [9.217, 8.224, 23.087], [7.38, 8.224, 18.857], [7.466, 4.089, 22.801], [5.714, 2.973, 23.09], [0.466, 9.339, 22.801], [9.216, 4.413, 24.616], [7.469, 0.308, 24.194], [7.465, 1.562, 22.613], [5.332, 8.14, 16.585], [0.467, 0.307, 24.195], [5.722, 9.661, 24.616], [2.217, 4.41, 24.618], [2.155, 3.693, 19.164], [5.611, 2.75, 20.857], [7.47, 9.342, 22.797], [2.236, 2.586, 20.98], [7.509, 7.004, 20.414], [9.114, 0.354, 20.188], [5.712, 1.605, 24.567], [5.65, 2.832, 17.175], [2.215, 6.853, 24.556], [0.308, 6.872, 20.443], [5.717, 6.856, 24.558], [3.966, 5.56, 24.186], [5.494, 3.939, 19.072], [3.964, 4.087, 22.798], [9.215, 9.659, 24.619], [9.219, 1.603, 24.567], [1.895, 5.713, 16.177], [8.942, 5.765, 19.78], [5.779, 9.4, 19.181], [2.214, 1.6, 24.569], [2.324, 8.968, 18.748], [5.714, 4.415, 24.612], [3.885, 1.193, 20.461], [7.499, 3.2, 19.085], [5.727, 8.089, 20.972], [2.215, 2.97, 23.093], [0.467, 6.812, 22.603], [3.967, 6.813, 22.603], [2.22, 9.658, 24.614], [7.716, 2.921, 15.557], [9.22, 6.854, 24.56], [2.014, 0.018, 20.314], [2.294, 7.603, 20.822], [0.467, 1.56, 22.611], [0.773, 5.021, 19.745], [6.244, 0.576, 15.92], [9.215, 2.972, 23.092], [4.195, 6.651, 20.546], [3.964, 1.561, 22.611], [5.72, 8.224, 23.084], [1.57, 9.996, 17.331], [3.969, 0.308, 24.194], [3.972, 9.34, 22.8], [9.241, 2.802, 20.976], [7.449, 1.507, 20.394], [0.467, 4.087, 22.801], [2.564, 7.167, 17.451], [0.877, 3.035, 12.399], [5.767, 0.209, 20.718], [5.501, 4.2, 14.559], [3.18, 1.288, 16.547], [9.536, 9.154, 17.216], [9.338, 2.731, 16.126], [9.222, 5.526, 13.767], [2.838, 1.238, 11.888], [9.688, 4.073, 17.202], [6.896, 1.636, 16.911], [3.733, 3.603, 12.216], [0.48, 2.443, 18.995], [4.45, 6.884, 17.091], [4.045, 1.747, 14.158], [3.793, 6.027, 15.613], [0.478, 7.422, 13.046], [8.884, 1.33, 17.055], [4.313, 7.843, 18.919], [6.834, 0.634, 18.486], [4.277, 1.68, 12.511], [2.177, 4.043, 17.182]]}, "structure_after_r2SCAN": {"cell_angstrom": [10.5, 10.5, 30.0], "elements": "O O O Si O Si O Si O O O Si Si O Si O Si O O Si O O O Si Si O O O Si Si O Si O Si O Si O Si O Si O O Si O Si O O O O Si O O O O O O O O O O Si O Si O Si O O O O O Si O O O O O Hf O Hf Hf Hf Hf O O O O Hf O O Hf O O Hf O O Hf O O Hf O O O Hf O O O O Hf O Hf Hf O O O Hf O Hf O Hf O Hf O O Hf O O O O O O O O O O Hf Hf O Hf O Hf O O Hf O O Ba O Ba Ba Ba V O O O V O O V O O O O O O V O", "tags": "0001011001011100000101101101110001101010100110110100101011000011010100011111211122112121222222122211211121212212221112121112222121121121221221121111111111111111111111", "positions_angstrom": [[5.747, 2.725, 7.725], [1.735, 3.892, 5.756], [0.318, 4.396, 7.903], [6.338, 3.025, 9.185], [6.294, 5.914, 7.585], [3.902, 4.297, 10.798], [2.532, 4.167, 9.92], [0.259, 4.372, 6.276], [9.318, 0.576, 5.495], [6.811, 5.642, 12.537], [5.131, 6.697, 5.489], [10.172, 7.84, 11.737], [1.076, 4.839, 9.336], [0.33, 6.509, 15.584], [8.843, 1.992, 6.155], [10.344, 5.91, 5.872], [7.461, 5.685, 8.687], [9.013, 8.357, 6.135], [1.593, 8.544, 7.859], [6.108, 9.394, 11.191], [6.5, 4.325, 5.534], [5.606, 9.023, 9.714], [9.788, 9.379, 12.169], [5.953, 2.95, 6.136], [1.642, 7.839, 9.312], [5.91, 7.97, 11.974], [3.918, 0.04, 8.722], [8.387, 3.823, 11.774], [8.424, 5.38, 12.276], [4.182, 8.964, 9.026], [9.634, 3.344, 5.665], [9.035, 6.769, 6.337], [1.346, 0.962, 8.527], [0.211, 6.032, 14.036], [6.166, 2.536, 12.514], [6.416, 5.857, 5.956], [0.422, 8.084, 10.335], [2.049, 9.017, 6.376], [7.093, 1.959, 10.156], [10.226, 0.905, 8.558], [6.889, 6.383, 10.032], [4.352, 7.884, 7.828], [3.193, 3.701, 6.484], [1.672, 6.295, 8.965], [5.969, 6.47, 11.371], [0.735, 9.336, 5.519], [3.001, 8.405, 9.998], [4.502, 5.805, 11.134], [9.304, 1.963, 7.724], [7.517, 2.424, 11.686], [8.743, 6.346, 7.909], [9.842, 10.011, 7.831], [0.114, 4.652, 10.566], [4.4, 3.028, 5.571], [7.66, 9.718, 10.875], [3.531, 5.275, 6.965], [5.07, 3.571, 9.972], [1.363, 4.878, 14.018], [7.236, 1.981, 5.82], [2.794, 10.474, 6.484], [9.833, 9.723, 6.231], [7.792, 6.409, 5.381], [8.972, 0.005, 11.318], [8.576, 1.291, 12.237], [3.943, 6.858, 6.592], [9.845, 0.726, 10.133], [7.516, 4.09, 9.004], [8.963, 6.752, 11.557], [2.828, 7.73, 5.778], [3.059, 2.506, 7.607], [2.815, 0.906, 7.836], [5.367, 0.081, 11.965], [4.186, 9.754, 18.581], [4.028, 1.898, 18.659], [0.089, 2.053, 14.669], [3.822, 4.332, 19.475], [0.65, 4.926, 23.939], [6.21, 4.968, 20.005], [9.621, 3.33, 18.949], [0.556, 0.609, 20.297], [2.401, 7.59, 22.834], [7.649, 4.927, 23.939], [0.624, 7.555, 18.78], [9.386, 7.355, 20.822], [7.65, 6.179, 22.355], [5.522, 5.022, 17.378], [9.399, 7.59, 22.837], [7.56, 7.611, 18.612], [7.648, 3.455, 22.551], [5.896, 2.339, 22.841], [0.648, 8.705, 22.551], [9.398, 3.779, 24.366], [7.651, -0.326, 23.945], [7.647, 0.928, 22.363], [5.439, 7.711, 16.482], [0.649, -0.327, 23.945], [5.904, 9.027, 24.366], [2.399, 3.777, 24.369], [2.333, 3.096, 18.856], [5.776, 2.142, 20.593], [7.652, 8.708, 22.548], [2.41, 1.989, 20.719], [7.696, 6.397, 20.166], [9.31, -0.241, 19.902], [5.894, 0.971, 24.318], [5.833, 2.265, 16.953], [2.397, 6.219, 24.307], [0.483, 6.258, 20.198], [5.899, 6.222, 24.309], [4.148, 4.926, 23.937], [5.662, 3.339, 18.826], [4.146, 3.453, 22.549], [9.397, 9.025, 24.369], [9.401, 0.969, 24.318], [2.015, 5.227, 15.941], [9.13, 5.159, 19.538], [5.959, 8.78, 18.917], [2.396, 0.967, 24.32], [2.474, 8.383, 18.557], [5.896, 3.781, 24.363], [4.072, 0.602, 20.209], [7.686, 2.586, 18.837], [5.909, 7.472, 20.724], [2.397, 2.336, 22.844], [0.649, 6.178, 22.354], [4.149, 6.179, 22.354], [2.402, 9.024, 24.364], [7.833, 2.466, 15.326], [9.402, 6.22, 24.311], [2.188, -0.576, 20.109], [2.471, 6.98, 20.597], [0.649, 0.926, 22.362], [0.96, 4.418, 19.474], [6.44, 0.065, 15.624], [9.397, 2.338, 22.843], [4.371, 6.025, 20.306], [4.146, 0.928, 22.362], [5.902, 7.59, 22.835], [1.759, 9.417, 17.139], [4.151, -0.326, 23.944], [4.154, 8.706, 22.551], [9.436, 2.19, 20.722], [7.644, 0.889, 20.122], [0.649, 3.453, 22.552], [2.699, 6.588, 17.295], [0.949, 2.857, 12.166], [5.98, -0.393, 20.454], [5.659, 3.893, 14.566], [3.5, 0.583, 16.281], [9.677, 8.661, 17.043], [9.462, 2.266, 15.833], [9.256, 5.356, 13.684], [2.966, 1.118, 11.659], [9.843, 3.566, 16.953], [7.094, 1.088, 16.653], [3.744, 3.493, 12.194], [0.662, 1.849, 18.714], [4.566, 6.386, 16.886], [4.075, 1.596, 14.029], [3.883, 5.663, 15.36], [0.53, 7.239, 12.985], [9.053, 0.821, 16.736], [4.465, 7.238, 18.717], [7.026, 0.024, 18.201], [4.351, 1.573, 12.387], [2.369, 3.534, 16.896]]}, "run_times": ["melt and quench of 2 cells with the learned potential PET-MAD, 64 runs (166 atoms): 2,913 to 5,235 s each on 4 vCPUs (AMD EPYC, Intel Xeon).", "r²SCAN relaxation, 128 runs (166 atoms): 122 to 1,188 s each on 16 vCPUs (AMD EPYC, Intel Xeon).", "HSE06 single point, 4 runs (166 atoms): 581 to 1,053 s each on 16 vCPUs (AMD EPYC)."]}